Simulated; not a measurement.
{"formula": "LiAl5S8", "space_group": "F-43m", "property": "spin–orbit splittings at the band edges", "method": {"name": "r²SCAN with spin–orbit coupling", "program": "dft", "known_error": "In our tests on 11 semiconductors with no atom heavier than tellurium, r²SCAN's split-off energies were typically 5% under the measured ones (in Carrier and Wei, arXiv:cond-mat/0403409), while its gaps are usually too narrow, and its spin splittings have had only one test against measurement (Sakano et al., arXiv:1205.3005)."}, "notes": ["The bands, and so the gap, were made self-consistent with spin–orbit coupling, with no atom moved.", "The remaining notes are on the crystal's structure and ground state.", "The gap in r²SCAN is typically 20 to 30% too narrow, by our tests."], "structure": {"cell": {"a": 10.007}, "sites": [["Li", "4a", 0, 0, 0], ["Al", "4c", 0.25, 0.25, 0.25], ["Al", "16e", 0.6324, 0.6324, 0.6324], ["S", "16e", 0.3834, 0.3834, 0.3834], ["S", "16e", 0.8671, 0.8671, 0.8671]], "relaxed_in": "r²SCAN", "starting_structure": "a calculated one from the Alexandria database"}, "values": {"r²SCAN_gap_without_the_coupling_eV": 2.64, "r²SCAN_gap_with_the_coupling_eV": 2.6, "valence_top_at": "Γ", "conduction_bottom_at": "Γ", "valence_split_off_energy_eV": 0.084, "valence_spin_splitting_meV": 0, "conduction_spin_splitting_meV": 0, "conduction_spin_splitting_coefficient_α_eV_Å": "under 0.05"}, "ground_state": {"method": "r²SCAN", "program": "dft", "energy_above_hull_meV_per_atom": 5, "magnetic_order": "none"}, "notes_on_the_results": {"notes": ["Without the coupling, the valence edge at Γ is a threefold level. With it, the edge there is fourfold, counting spins, and a twofold level lies 84 meV lower, which is the split-off energy.", "Without the coupling, the conduction edge at Γ is a threefold level. With it, the second pair of levels there lies 9.4 meV higher than the first, and the third 9.4 meV higher. The closest fit to one threefold level has a split-off energy of 9.4 meV. That doesn't count as a value, since without the coupling another level lies only 295 meV beyond it, and may be among those pairs.", "Spins at the valence edge: the band's two branches lie within 1 meV of each other. At Γ the level is fourfold, or nearly, so no one linear coefficient describes it.", "Spins at the conduction edge: the band's two branches lie within 1 meV of each other. Near Γ they have no splitting that is linear in k, or one with a coefficient under 0.05 eV Å."]}, "run_times": {"this_property": ["r²SCAN+SOC single point with band energies (14 atoms, 4×4×4 k-mesh, with a search for the band edges over many further k-points): 13 s on 16 vCPUs (Intel Xeon)."]}}